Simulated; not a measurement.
{"formula": "ErAu3", "space_group": "Pmmn", "property": "orbital make-up of the electronic states", "method": {"name": "r²SCAN, with Löwdin's projections of the states", "program": "our DFT code", "known_error": "In our tests on 61 crystals, our DFT code and VASP agreed within 0.05 eV on a centre and 1 point on a share nine times in ten, but another choice of orbitals often changes a share by 10 to 60% of itself, and typically moves a centre by 0.1 eV, or by 0.3 for an early metal's d and 0.7 for a metal's p."}, "notes": ["Our DFT code projects the states on free atoms' orbitals, made orthogonal by Löwdin's method, and our own script averages over energy, so counts and shares are approximate.", "A shell's centre is the mean energy of the middle 80% of its filled states, over all its element's atoms, and its marks are the means around their 10% and 90% points. Its count includes its share of the bonds, so a formally empty shell has one too.", "Energies are from the Fermi level, and states are counted down to −12 eV, or −17 for Er 5d. A shell may have gaps between its marks, so its centre is a mean and needn't be a level. Weight in a distant band can pull a mark far out, and the centre too.", "Densities of states are of both spins, and are converged to about 5%, except beside narrow peaks and in dips. Those at the Fermi level are averaged over about 0.1 eV, so beside a steep edge they take in its tail.", "The d shell of Er is wide enough to take in part of the neighbours' states, so its weight in the filled states and at the Fermi level can be too high.", "These states are calculated without spin–orbit coupling, which would split Au 5d.", "The remaining notes are on the crystal's structure and ground state.", "Er is calculated as trivalent, with its 4f electrons held in the core, so their moment and levels are left out. Its PAW file is pslibrary's, regenerated with an added f projector that was set by agreement with VASP.", "The ground state's values with spin–orbit coupling are our DFT code's without it, plus the changes that VASP finds in r²SCAN, since our DFT code can't add it with our PAW files that hold 4f electrons in the core."], "caution": "Some of these results are doubtful; see the notes after them.", "structure": {"origin_choice": 2, "cell": {"a": 4.98, "b": 6.097, "c": 5.09}, "sites": [["Er", "2a", 0.25, 0.25, 0.1557], ["Au", "2b", 0.25, 0.75, 0.1644], ["Au", "4e", 0.25, 0.506, 0.6614]], "relaxed_in": "r²SCAN", "starting_structure": "a calculated one from the Materials Project"}, "values": {"filled_shells": {"Er 5d": {"electrons_per_atom": 2.3, "centre_eV": -3.31, "lower_mark_eV": -6.5, "upper_mark_eV": -0.4}, "Au 5d": {"electrons_per_atom": 9.6, "centre_eV": -4.7, "lower_mark_eV": -6.2, "upper_mark_eV": -3.1}}, "states_at_the_fermi_level_per_eV_per_atom": 0.32, "mean_states_per_eV_per_atom_in_ranges_from_the_fermi_level": {"−1.5 to 0 eV": 0.33, "−0.3 to 0 eV": 0.37, "0 to 0.3 eV": 0.29, "0 to 1.5 eV": 0.33}, "shares_at_the_fermi_level_percent": {"Er 5d": 43, "Au 5d": 13, "the rest": 44}, "states_at_the_fermi_level_per_eV_per_atom_of_its_element": {"Er 5d": 0.54, "Au 5d": 0.056}}, "ground_state": {"method": "r²SCAN", "program": "our DFT code", "energy_above_hull_meV_per_atom": 0, "magnetic_order_without_4f_moments": "none"}, "notes_on_the_results": {"notes": ["Within 1.5 eV of the Fermi level the density of states, per eV and atom and averaged over about 0.1 eV, is highest (0.40) at −0.30 eV. Within 1.5 eV of the Fermi level it is lowest (0.28) at −1.05 eV.", "The rest of the states lies in shells that aren't named, such as most elements' outer s, or in no orbital, as between the atoms. At the Fermi level it is so large that the named shells are a poor description. Most metals' empty p shells aren't projected on, so their neighbours' counts and shares take in part of that weight.", "The remaining notes are on the crystal's structure and ground state.", "Learned potentials relaxed some other structures of this formula and put them higher, and DFT didn't calculate them, so one may still be lower."]}, "run_times": {"this_property": ["Our DFT code, r²SCAN single point with density of states (8 atoms, 294 k-points, 1,859-point k-mesh for the density of states): 21 s on 16 vCPUs (AMD EPYC)."]}}